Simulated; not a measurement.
{"material": "amorphous ZrO₂ on Ge₇Sn", "family": "amorphous insulators on silicon, germanium and other cubic channels", "design": {"channel": "Ge7Sn", "host": "Zr", "guest": null, "share": 0.1, "nitrogen": 0}, "what": "one periodic stack of amorphous ZrO₂ and Ge₇Sn(001), with two interfaces", "formula": "Sn12Zr43Ge76O102", "method": "A stack is periodic, with two abrupt interfaces on Ge₇Sn(001), and has no native oxide, interlayer, hydrogen or fixed charge. The insulator has just enough extra anions to take the electrons of the faces' cut bonds. The channel is an unstrained, ordered cell of eight atoms, and not a random alloy. The insulator was melted and quenched between the faces by the learned potential PET-MAD, with every mass set to 25 u, under restraints that keep the channel whole, its back bonds free of anions, the anions apart and the film unpolarised. Then r²SCAN relaxed it for up to about eight steps at one k-point, with the channel's inner planes held, and lined up the two sides by the potentials at their atoms. The insulator's edges are medians over 6 cells of the glass alone, which PET-MAD quenched and r²SCAN relaxed. They are from PBE0 with 1/ε∞ of exact exchange, in one snapshot of PET-MAD's zero-point and 300 K vibrations. The channel's edges are HSE06's at r²SCAN's lattice, with the valence edge raised as spin–orbit coupling raises r²SCAN's. The code is our DFT code, but for the channel's lattice and spin–orbit shift and the glass's ε∞, which are VASP's.", "check_against_measurements": {"summary": "This method failed its check, against internal photoemission from one group on 12 channels and photoemission from seven groups on silicon. Between channels, a change in the insulator's conduction edge over the channel's valence edge was 0.68 eV off (root mean square), where 0.5 was allowed and predicting no change gives 0.70. A change of insulator was 0.69 eV off for electrons, against 0.64, and 0.87 for holes, against 0.92. Without silica, both were about twice as far off as predicting no change. Against internal photoemission, the conduction edges of insulators other than silica lay 0.5 eV too low on silicon, on average, and 0.5 eV too high on germanium. Barriers for holes were 0.7 eV too high on average, and Al₂O₃'s and HfO₂'s on silicon 0.9 to 2.3 eV too high. Nine of the alloy channels weren't compared, SiGe among them. The channel's gap, which the barrier for electrons subtracts, is unchecked, as are the density, the permittivity and the bonds.", "properties": {}}, "caveats": ["The potential feels no long-range field, and it sets where the ions near the interface end up, and so the interface's dipole. Melting eight pairs again in r²SCAN moved their mean barriers by up to 0.7 eV, and the standard errors leave that out.", "A stack has a gap if r²SCAN gives it over 0.3 eV at its one k-point. The others are averaged in, and the mean is unsound if they are the majority.", "By our own rule, a cell is partly crystallised if its cations' strongest Bragg peak is over half a perfect crystal's. Glassy ones have 0.15 to 0.4 of it, and some lie between.", "The hybrid's gaps of these glasses can miss those of real films by about 2 eV either way. Silica's is 9.9 eV against a measured 8.9 (Afanas'ev and Stesmans, 2000)."], "caution": "Some of these results are doubtful; see the notes after them.", "this_stack": {"electron_barrier_ev": 2.176, "hole_barrier_ev": 3.253, "r2scan_gap_at_one_k_point_ev": 0.709}, "mean_of_all_stacks": {"electron_barrier_ev": 2.315, "hole_barrier_ev": 3.113, "percent_with_a_gap": 90.0}, "partly_crystallised": false, "strongest_bragg_peak_of_the_cations": 0.208, "mean_atom_of_the_channel_faces": {"bonds_to_insulator_anions": 2.062, "bonds_to_insulator_cations": 0.0, "bonds_along_the_face": 0.0, "share_with_under_four_bonds": 0.0}, "largest_force_left_ev_angstrom": 0.069, "quench_ps": 13.8, "structure_from_learned_potential": {"lattice_angstrom": [[11.592, 0.0, 0.0], [0.0, 11.592, 0.0], [0.0, 0.0, 31.491]], "sites_fractional": [["Ge", 0.9992, 0.9713, 0.4634], ["Ge", 0.2912, 0.2909, 0.4704], ["Ge", 0.0228, 0.5286, 0.4764], ["Ge", 0.2297, 0.7438, 0.4536], ["Ge", 0.5254, 0.0025, 0.4569], ["Ge", 0.7102, 0.221, 0.4679], ["Ge", 0.511, 0.4766, 0.4605], ["Ge", 0.7819, 0.7726, 0.4595], ["Ge", 0.1331, 0.3862, 0.4245], ["Sn", 0.3701, 0.1274, 0.4185], ["Ge", 0.1216, 0.8781, 0.4097], ["Sn", 0.3893, 0.6234, 0.4161], ["Ge", 0.6269, 0.3585, 0.4132], ["Sn", 0.88, 0.1304, 0.423], ["Ge", 0.6444, 0.8811, 0.4121], ["Sn", 0.8838, 0.6102, 0.4152], ["Ge", 0.0102, 0.2602, 0.3739], ["Ge", 0.2481, 0.0003, 0.3677], ["Ge", 0.0006, 0.7502, 0.3667], ["Ge", 0.2488, 0.498, 0.3703], ["Ge", 0.4986, 0.2479, 0.3673], ["Ge", 0.7596, 0.008, 0.3678], ["Ge", 0.5117, 0.7589, 0.369], ["Ge", 0.7438, 0.4902, 0.3688], ["Ge", 0.125, 0.125, 0.3236], ["Ge", 0.375, 0.375, 0.3236], ["Ge", 0.125, 0.625, 0.3236], ["Ge", 0.375, 0.875, 0.3236], ["Ge", 0.625, 0.125, 0.3236], ["Ge", 0.875, 0.375, 0.3236], ["Ge", 0.625, 0.625, 0.3236], ["Ge", 0.875, 0.875, 0.3236], ["Ge", 0.0041, 0.9959, 0.2791], ["Ge", 0.2459, 0.2541, 0.2791], ["Ge", 0.0041, 0.4959, 0.2791], ["Ge", 0.2459, 0.7541, 0.2791], ["Ge", 0.5041, 0.9959, 0.2791], ["Ge", 0.7459, 0.2541, 0.2791], ["Ge", 0.5041, 0.4959, 0.2791], ["Ge", 0.7459, 0.7541, 0.2791], ["Ge", 0.125, 0.375, 0.2316], ["Sn", 0.375, 0.125, 0.2316], ["Ge", 0.125, 0.875, 0.2316], ["Sn", 0.375, 0.625, 0.2316], ["Ge", 0.625, 0.375, 0.2316], ["Sn", 0.875, 0.125, 0.2316], ["Ge", 0.625, 0.875, 0.2316], ["Sn", 0.875, 0.625, 0.2316], ["Ge", 0.0041, 0.2541, 0.1841], ["Ge", 0.2459, 0.9959, 0.1841], ["Ge", 0.0041, 0.7541, 0.1841], ["Ge", 0.2459, 0.4959, 0.1841], ["Ge", 0.5041, 0.2541, 0.1841], ["Ge", 0.7459, 0.9959, 0.1841], ["Ge", 0.5041, 0.7541, 0.1841], ["Ge", 0.7459, 0.4959, 0.1841], ["Ge", 0.125, 0.125, 0.1396], ["Ge", 0.375, 0.375, 0.1396], ["Ge", 0.125, 0.625, 0.1396], ["Ge", 0.375, 0.875, 0.1396], ["Ge", 0.625, 0.125, 0.1396], ["Ge", 0.875, 0.375, 0.1396], ["Ge", 0.625, 0.625, 0.1396], ["Ge", 0.875, 0.875, 0.1396], ["Ge", 0.0014, 0.0025, 0.0944], ["Ge", 0.243, 0.2575, 0.0961], ["Ge", 0.0101, 0.4936, 0.0943], ["Ge", 0.2471, 0.7569, 0.0917], ["Ge", 0.5097, 0.9925, 0.0942], ["Ge", 0.7467, 0.2528, 0.0912], ["Ge", 0.5026, 0.5003, 0.0916], ["Ge", 0.7447, 0.7547, 0.0963], ["Ge", 0.1377, 0.3812, 0.0458], ["Sn", 0.3728, 0.1289, 0.0507], ["Ge", 0.1265, 0.8875, 0.0474], ["Sn", 0.3862, 0.6416, 0.0395], ["Ge", 0.621, 0.3743, 0.0434], ["Sn", 0.8724, 0.1185, 0.0412], ["Ge", 0.6123, 0.8521, 0.0466], ["Sn", 0.8766, 0.624, 0.0505], ["Ge", 0.0022, 0.2734, 0.0001], ["Ge", 0.2449, 0.0092, 0.9964], ["Ge", 0.9841, 0.7795, 0.0068], ["Ge", 0.2838, 0.474, 0.9942], ["Ge", 0.4807, 0.2601, 0.9973], ["Ge", 0.7638, 0.9509, 0.9985], ["Ge", 0.5218, 0.7063, 0.9739], ["Ge", 0.7303, 0.5203, 0.0011], ["O", 0.0986, 0.4733, 0.7713], ["O", 0.6862, 0.2329, 0.7587], ["O", 0.4163, 0.6596, 0.645], ["O", 0.794, 0.154, 0.8324], ["O", 0.2697, 0.7807, 0.5068], ["O", 0.1307, 0.1971, 0.7697], ["O", 0.4686, 0.824, 0.7292], ["O", 0.8835, 0.8679, 0.978], ["O", 0.0534, 0.2734, 0.9454], ["O", 0.6036, 0.5267, 0.5007], ["O", 0.7114, 0.0021, 0.9478], ["Zr", 0.5116, 0.1995, 0.7579], ["Zr", 0.0479, 0.1463, 0.7108], ["O", 0.9991, 0.4495, 0.6886], ["O", 0.3444, 0.4272, 0.6379], ["Zr", 0.6399, 0.7634, 0.6166], ["O", 0.918, 0.2271, 0.6757], ["Zr", 0.1491, 0.419, 0.6477], ["O", 0.1923, 0.024, 0.8625], ["O", 0.9893, 0.4615, 0.6095], ["O", 0.0407, 0.2216, 0.8544], ["O", 0.286, 0.2517, 0.8875], ["O", 0.2669, 0.2328, 0.5205], ["O", 0.0642, 0.7018, 0.9694], ["O", 0.8783, 0.246, 0.5893], ["Zr", 0.1424, 0.1751, 0.9011], ["O", 0.7371, 0.3764, 0.8759], ["Zr", 0.4881, 0.0458, 0.6147], ["Zr", 0.8585, 0.3881, 0.6488], ["O", 0.6095, 0.1111, 0.4827], ["O", 0.9059, 0.1395, 0.7489], ["O", 0.7445, 0.743, 0.514], ["Zr", 0.8774, 0.3739, 0.9239], ["Zr", 0.7389, 0.7109, 0.7998], ["O", 0.6523, 0.6544, 0.9965], ["O", 0.8878, 0.3727, 0.9874], ["O", 0.1553, 0.2714, 0.6891], ["O", 0.3937, 0.3005, 0.7252], ["O", 0.3095, 0.655, 0.7477], ["O", 0.7071, 0.2896, 0.6474], ["Zr", 0.2286, 0.3467, 0.7445], ["Zr", 0.6866, 0.2751, 0.5799], ["O", 0.5096, 0.6109, 0.9278], ["O", 0.302, 0.7387, 0.9138], ["O", 0.7812, 0.4411, 0.5806], ["O", 0.8242, 0.6048, 0.7553], ["O", 0.878, 0.3638, 0.7938], ["O", 0.8113, 0.564, 0.6559], ["O", 0.8726, 0.7609, 0.8332], ["O", 0.1574, 0.315, 0.5975], ["Zr", 0.1551, 0.9251, 0.6252], ["O", 0.9443, 0.7708, 0.6655], ["Zr", 0.3816, 0.8764, 0.5463], ["Zr", 0.4929, 0.3253, 0.6607], ["O", 0.4106, 0.9577, 0.8834], ["O", 0.3824, 0.1489, 0.807], ["O", 0.3013, 0.4047, 0.8015], ["Zr", 0.0181, 0.845, 0.835], ["O", 0.8439, 0.0108, 0.5391], ["O", 0.745, 0.8431, 0.7581], ["Zr", 0.9784, 0.106, 0.5558], ["O", 0.5665, 0.1886, 0.6947], ["O", 0.0867, 0.4977, 0.529], ["Zr", 0.9654, 0.1252, 0.8107], ["Zr", 0.8835, 0.9245, 0.6559], ["O", 0.5099, 0.8642, 0.59], ["O", 0.4728, 0.9035, 0.4944], ["O", 0.5559, 0.0259, 0.7657], ["Zr", 0.2394, 0.0373, 0.7958], ["Zr", 0.2051, 0.5924, 0.8002], ["O", 0.7403, 0.489, 0.9448], ["O", 0.04, 0.9995, 0.6759], ["O", 0.2319, 0.4817, 0.7037], ["O", 0.7561, 0.0149, 0.6902], ["O", 0.5638, 0.4778, 0.68], ["Zr", 0.7556, 0.1922, 0.7029], ["Zr", 0.5044, 0.9641, 0.8264], ["Zr", 0.7325, 0.3046, 0.8166], ["Zr", 0.4387, 0.5333, 0.6003], ["O", 0.5571, 0.8343, 0.948], ["O", 0.9767, 0.9354, 0.6], ["Zr", 0.6277, 0.5087, 0.8928], ["O", 0.5733, 0.8111, 0.816], ["O", 0.5148, 0.9646, 0.6707], ["Zr", 0.5252, 0.9963, 0.9327], ["Zr", 0.2654, 0.1918, 0.5806], ["O", 0.3721, 0.0375, 0.5623], ["Zr", 0.2785, 0.6429, 0.681], ["O", 0.7315, 0.2884, 0.517], ["O", 0.2375, 0.5243, 0.9426], ["O", 0.3543, 0.9434, 0.9632], ["O", 0.1455, 0.6057, 0.6371], ["Zr", 0.0977, 0.6236, 0.9158], ["O", 0.068, 0.0047, 0.5108], ["Zr", 0.9545, 0.6387, 0.6254], ["Zr", 0.3546, 0.5899, 0.8916], ["O", 0.6624, 0.7481, 0.6792], ["Zr", 0.3886, 0.3143, 0.8427], ["O", 0.5125, 0.1602, 0.9559], ["O", 0.9755, 0.5094, 0.9075], ["O", 0.4664, 0.4429, 0.8769], ["O", 0.3188, 0.5834, 0.5603], ["Zr", 0.6295, 0.9049, 0.7202], ["O", 0.2294, 0.8181, 0.583], ["O", 0.1066, 0.7269, 0.8003], ["O", 0.9083, 0.8503, 0.4818], ["O", 0.3743, 0.6403, 0.8295], ["O", 0.5897, 0.6228, 0.5826], ["O", 0.9995, 0.2451, 0.5189], ["O", 0.1634, 0.0354, 0.9467], ["O", 0.404, 0.2011, 0.6228], ["Zr", 0.35, 0.9273, 0.6976], ["Zr", 0.4557, 0.7122, 0.779], ["Zr", 0.8693, 0.846, 0.5545], ["O", 0.3859, 0.3677, 0.9751], ["O", 0.1921, 0.5612, 0.8639], ["O", 0.2276, 0.8142, 0.6785], ["O", 0.5958, 0.6274, 0.7589], ["O", 0.3038, 0.0006, 0.6414], ["O", 0.7594, 0.8911, 0.6092], ["O", 0.6224, 0.12, 0.59], ["O", 0.1145, 0.6614, 0.4807], ["O", 0.0991, 0.7993, 0.8884], ["Zr", 0.6896, 0.5684, 0.7049], ["O", 0.0654, 0.9821, 0.7928], ["Zr", 0.1726, 0.6659, 0.5473], ["O", 0.1356, 0.0789, 0.5901], ["Zr", 0.9474, 0.3825, 0.5506], ["O", 0.6159, 0.0325, 0.8734], ["Zr", 0.2529, 0.9048, 0.9073], ["O", 0.5428, 0.3783, 0.5965], ["O", 0.8774, 0.5065, 0.5081], ["Zr", 0.7896, 0.0633, 0.8913], ["O", 0.2656, 0.0388, 0.7318], ["O", 0.5482, 0.3017, 0.8124], ["O", 0.3507, 0.904, 0.8013], ["O", 0.0106, 0.719, 0.5692], ["Zr", 0.9309, 0.4706, 0.7484], ["O", 0.7864, 0.4053, 0.7124], ["O", 0.6741, 0.6024, 0.8468], ["O", 0.8415, 0.2002, 0.9182], ["O", 0.926, 0.9955, 0.8595], ["O", 0.407, 0.3857, 0.4852], ["Zr", 0.726, 0.5723, 0.5414], ["O", 0.8014, 0.6916, 0.5881]]}, "structure_after_r2scan": {"lattice_angstrom": [[11.592, 0.0, 0.0], [0.0, 11.592, 0.0], [0.0, 0.0, 31.491]], "sites_fractional": [["Ge", 0.9911, 0.9676, 0.4647], ["Ge", 0.2846, 0.2788, 0.4671], ["Ge", 0.0432, 0.5134, 0.4674], ["Ge", 0.2317, 0.7447, 0.4511], ["Ge", 0.525, 0.002, 0.4563], ["Ge", 0.7044, 0.2218, 0.4684], ["Ge", 0.497, 0.4739, 0.4627], ["Ge", 0.7735, 0.7716, 0.4617], ["Ge", 0.1429, 0.3772, 0.4194], ["Sn", 0.3708, 0.1205, 0.4171], ["Ge", 0.1138, 0.8746, 0.4102], ["Sn", 0.3922, 0.6255, 0.4157], ["Ge", 0.6206, 0.3599, 0.4156], ["Sn", 0.8769, 0.1303, 0.425], ["Ge", 0.6456, 0.8813, 0.4125], ["Sn", 0.8749, 0.6038, 0.4222], ["Ge", 0.0077, 0.2572, 0.3727], ["Ge", 0.2429, 0.9961, 0.3673], ["Ge", 0.9921, 0.7421, 0.3684], ["Ge", 0.2521, 0.5005, 0.3685], ["Ge", 0.4977, 0.2483, 0.3673], ["Ge", 0.7596, 0.0086, 0.3676], ["Ge", 0.514, 0.7605, 0.368], ["Ge", 0.7424, 0.4886, 0.3698], ["Ge", 0.125, 0.125, 0.3236], ["Ge", 0.375, 0.375, 0.3236], ["Ge", 0.125, 0.625, 0.3236], ["Ge", 0.375, 0.875, 0.3236], ["Ge", 0.625, 0.125, 0.3236], ["Ge", 0.875, 0.375, 0.3236], ["Ge", 0.625, 0.625, 0.3236], ["Ge", 0.875, 0.875, 0.3236], ["Ge", 0.0041, 0.9959, 0.2791], ["Ge", 0.2459, 0.2541, 0.2791], ["Ge", 0.0041, 0.4959, 0.2791], ["Ge", 0.2459, 0.7541, 0.2791], ["Ge", 0.5041, 0.9959, 0.2791], ["Ge", 0.7459, 0.2541, 0.2791], ["Ge", 0.5041, 0.4959, 0.2791], ["Ge", 0.7459, 0.7541, 0.2791], ["Ge", 0.125, 0.375, 0.2316], ["Sn", 0.375, 0.125, 0.2316], ["Ge", 0.125, 0.875, 0.2316], ["Sn", 0.375, 0.625, 0.2316], ["Ge", 0.625, 0.375, 0.2316], ["Sn", 0.875, 0.125, 0.2316], ["Ge", 0.625, 0.875, 0.2316], ["Sn", 0.875, 0.625, 0.2316], ["Ge", 0.0041, 0.2541, 0.1841], ["Ge", 0.2459, 0.9959, 0.1841], ["Ge", 0.0041, 0.7541, 0.1841], ["Ge", 0.2459, 0.4959, 0.1841], ["Ge", 0.5041, 0.2541, 0.1841], ["Ge", 0.7459, 0.9959, 0.1841], ["Ge", 0.5041, 0.7541, 0.1841], ["Ge", 0.7459, 0.4959, 0.1841], ["Ge", 0.125, 0.125, 0.1396], ["Ge", 0.375, 0.375, 0.1396], ["Ge", 0.125, 0.625, 0.1396], ["Ge", 0.375, 0.875, 0.1396], ["Ge", 0.625, 0.125, 0.1396], ["Ge", 0.875, 0.375, 0.1396], ["Ge", 0.625, 0.625, 0.1396], ["Ge", 0.875, 0.875, 0.1396], ["Ge", 0.0001, 0.0026, 0.095], ["Ge", 0.2411, 0.2567, 0.0964], ["Ge", 0.008, 0.4939, 0.0947], ["Ge", 0.2475, 0.7549, 0.0924], ["Ge", 0.509, 0.9915, 0.0944], ["Ge", 0.7463, 0.2508, 0.0919], ["Ge", 0.5012, 0.4981, 0.0922], ["Ge", 0.7423, 0.7544, 0.0963], ["Ge", 0.1291, 0.3749, 0.0459], ["Sn", 0.3634, 0.1204, 0.0512], ["Ge", 0.119, 0.8796, 0.0492], ["Sn", 0.3807, 0.6336, 0.0396], ["Ge", 0.6145, 0.3657, 0.0449], ["Sn", 0.8659, 0.1123, 0.041], ["Ge", 0.6029, 0.8454, 0.0473], ["Sn", 0.8667, 0.6158, 0.0506], ["Ge", 0.9911, 0.2682, 0.0011], ["Ge", 0.2343, 0.9989, 0.9984], ["Ge", 0.9769, 0.7699, 0.0094], ["Ge", 0.2752, 0.4661, 0.9959], ["Ge", 0.4706, 0.2513, 0.9995], ["Ge", 0.7557, 0.942, 0.0007], ["Ge", 0.5168, 0.6919, 0.9756], ["Ge", 0.7236, 0.5056, 0.002], ["O", 0.0739, 0.46, 0.7722], ["O", 0.655, 0.222, 0.7573], ["O", 0.3827, 0.6578, 0.6484], ["O", 0.7751, 0.1382, 0.8325], ["O", 0.2502, 0.788, 0.5054], ["O", 0.1102, 0.1812, 0.767], ["O", 0.451, 0.8183, 0.7317], ["O", 0.8768, 0.8599, 0.9809], ["O", 0.0384, 0.2617, 0.9462], ["O", 0.5613, 0.5314, 0.5085], ["O", 0.7007, 0.9893, 0.9497], ["Zr", 0.482, 0.1792, 0.7571], ["Zr", 0.0182, 0.1461, 0.7077], ["O", 0.9751, 0.4219, 0.6891], ["O", 0.3227, 0.4267, 0.6404], ["Zr", 0.61, 0.7751, 0.621], ["O", 0.8856, 0.2105, 0.6721], ["Zr", 0.1238, 0.4146, 0.6481], ["O", 0.1765, 0.0105, 0.8642], ["O", 0.9632, 0.4599, 0.6079], ["O", 0.0245, 0.2089, 0.8539], ["O", 0.2677, 0.2386, 0.8895], ["O", 0.2407, 0.2312, 0.517], ["O", 0.0589, 0.6921, 0.9722], ["O", 0.8504, 0.251, 0.5895], ["Zr", 0.1239, 0.1613, 0.9014], ["O", 0.7211, 0.3647, 0.8742], ["Zr", 0.4671, 0.0447, 0.6154], ["Zr", 0.8337, 0.3797, 0.6469], ["O", 0.6033, 0.1126, 0.4834], ["O", 0.8842, 0.1313, 0.7488], ["O", 0.7233, 0.7495, 0.5152], ["Zr", 0.8611, 0.3613, 0.9239], ["Zr", 0.7167, 0.6977, 0.8022], ["O", 0.653, 0.6422, 0.9932], ["O", 0.8751, 0.365, 0.9881], ["O", 0.137, 0.2627, 0.6878], ["O", 0.3725, 0.2926, 0.7258], ["O", 0.2832, 0.6507, 0.7506], ["O", 0.6752, 0.2854, 0.6472], ["Zr", 0.2062, 0.3355, 0.7439], ["Zr", 0.6571, 0.2786, 0.5796], ["O", 0.4923, 0.5946, 0.9305], ["O", 0.2861, 0.7282, 0.9138], ["O", 0.7485, 0.4433, 0.5847], ["O", 0.7984, 0.5849, 0.7587], ["O", 0.8569, 0.341, 0.7931], ["O", 0.7966, 0.5568, 0.6599], ["O", 0.85, 0.7533, 0.8353], ["O", 0.143, 0.3181, 0.5974], ["Zr", 0.1372, 0.9287, 0.6245], ["O", 0.9192, 0.7703, 0.6656], ["Zr", 0.3619, 0.8843, 0.5438], ["Zr", 0.4662, 0.3215, 0.6615], ["O", 0.3953, 0.9478, 0.8866], ["O", 0.3635, 0.1303, 0.8113], ["O", 0.2775, 0.3878, 0.8022], ["Zr", 0.9981, 0.8335, 0.8371], ["O", 0.8261, 0.0116, 0.5404], ["O", 0.7284, 0.8273, 0.7594], ["Zr", 0.957, 0.1117, 0.5557], ["O", 0.5356, 0.1685, 0.6924], ["O", 0.0497, 0.4962, 0.5239], ["Zr", 0.9484, 0.1154, 0.8095], ["Zr", 0.8649, 0.9247, 0.6568], ["O", 0.4868, 0.8693, 0.5871], ["O", 0.458, 0.909, 0.4932], ["O", 0.542, 0.0124, 0.7684], ["Zr", 0.2239, 0.0207, 0.7959], ["Zr", 0.183, 0.5763, 0.8022], ["O", 0.7202, 0.4639, 0.946], ["O", 0.0251, 0.9956, 0.6768], ["O", 0.2066, 0.4742, 0.7056], ["O", 0.7343, 0.0063, 0.6928], ["O", 0.5409, 0.4711, 0.6819], ["Zr", 0.7241, 0.1865, 0.7012], ["Zr", 0.4862, 0.955, 0.8292], ["Zr", 0.7084, 0.2854, 0.8162], ["Zr", 0.4123, 0.5355, 0.602], ["O", 0.5433, 0.8206, 0.949], ["O", 0.9587, 0.9346, 0.6009], ["Zr", 0.6088, 0.4919, 0.8942], ["O", 0.554, 0.8012, 0.8183], ["O", 0.5077, 0.9327, 0.6654], ["Zr", 0.5117, 0.9838, 0.9353], ["Zr", 0.2465, 0.1957, 0.5779], ["O", 0.3529, 0.0439, 0.5619], ["Zr", 0.2467, 0.6395, 0.6843], ["O", 0.7186, 0.292, 0.5181], ["O", 0.2243, 0.5144, 0.9445], ["O", 0.3413, 0.9305, 0.9654], ["O", 0.1114, 0.6014, 0.6434], ["Zr", 0.0818, 0.6142, 0.9177], ["O", 0.0521, 0.01, 0.5126], ["Zr", 0.9273, 0.636, 0.6255], ["Zr", 0.3382, 0.5774, 0.8933], ["O", 0.642, 0.7368, 0.6821], ["Zr", 0.3679, 0.3002, 0.8437], ["O", 0.5024, 0.1485, 0.9586], ["O", 0.9574, 0.5014, 0.9104], ["O", 0.4476, 0.4289, 0.8776], ["O", 0.2842, 0.5841, 0.5635], ["Zr", 0.6146, 0.8933, 0.7227], ["O", 0.2069, 0.8218, 0.5813], ["O", 0.0844, 0.7106, 0.804], ["O", 0.8999, 0.8476, 0.4844], ["O", 0.3543, 0.6234, 0.8305], ["O", 0.5609, 0.6315, 0.5901], ["O", 0.9666, 0.2487, 0.5177], ["O", 0.1513, 0.026, 0.949], ["O", 0.3809, 0.2013, 0.622], ["Zr", 0.3402, 0.9147, 0.6956], ["Zr", 0.4316, 0.7062, 0.7816], ["Zr", 0.8479, 0.8462, 0.556], ["O", 0.3778, 0.3604, 0.9772], ["O", 0.1743, 0.5469, 0.8662], ["O", 0.2047, 0.8148, 0.6799], ["O", 0.5717, 0.6202, 0.7608], ["O", 0.2909, 0.9975, 0.6419], ["O", 0.739, 0.894, 0.6113], ["O", 0.5968, 0.1219, 0.5894], ["O", 0.1287, 0.6444, 0.4756], ["O", 0.0791, 0.7882, 0.8907], ["Zr", 0.6665, 0.5613, 0.7065], ["O", 0.0501, 0.9694, 0.7942], ["Zr", 0.15, 0.6721, 0.5443], ["O", 0.1165, 0.0841, 0.5915], ["Zr", 0.9043, 0.3896, 0.5462], ["O", 0.5996, 0.0194, 0.8759], ["Zr", 0.2373, 0.8939, 0.9091], ["O", 0.5142, 0.3806, 0.5967], ["O", 0.8221, 0.5112, 0.5107], ["Zr", 0.7739, 0.0501, 0.8923], ["O", 0.292, 0.0334, 0.736], ["O", 0.5251, 0.2786, 0.8138], ["O", 0.3316, 0.8861, 0.8057], ["O", 0.9895, 0.717, 0.5689], ["Zr", 0.9059, 0.4516, 0.7488], ["O", 0.7622, 0.3894, 0.7121], ["O", 0.6517, 0.5938, 0.8501], ["O", 0.8264, 0.1882, 0.9185], ["O", 0.9118, 0.9863, 0.8607], ["O", 0.3903, 0.3805, 0.4842], ["Zr", 0.696, 0.5792, 0.5445], ["O", 0.7768, 0.6946, 0.591]]}, "definitions": "The barrier for holes is the channel's valence edge less the insulator's, and that for electrons is the insulator's conduction edge less the channel's. By our own rule, the glass's valence edge passes over one filled level for every 20 anions, which in oxides usually puts it 0.2 to 0.7 eV under the highest, and with nitrogen can put it further. Its conduction edge passes over up to as many empty levels that are spread over fewer than ten atoms.", "notes_on_the_results": {"caveats": ["The channel has next to no gap in this calculation, and any that the real one has would lower the barrier for electrons."]}, "run_times": ["r²SCAN and HSE06 on the channel's crystal in our DFT code (8 atoms): 55 s on 16 vCPUs (Intel Xeon).", "melt, quench and vibrations of the glass with PET-MAD, 6 runs (99 atoms): 888 to 1,535 s each on 4 vCPUs (AMD EPYC, Intel Xeon).", "r²SCAN relaxation of the glass in our DFT code, 6 runs (99 atoms): 70 to 394 s each on 16 vCPUs (AMD EPYC, Intel Xeon).", "levels of the glass in our DFT code, once with HSE06 and twice with dielectric-dependent PBE0, 6 runs (99 atoms): 195 to 486 s each on 16 vCPUs (AMD EPYC, Intel Xeon).", "melt and quench of the insulator on the channel with PET-MAD, 10 runs (233 atoms): 625 to 1,670 s each on 16 vCPUs (AMD EPYC, Intel Xeon).", "r²SCAN relaxation of the stack in our DFT code, 10 runs (233 atoms): 203 to 635 s each on 16 vCPUs (AMD EPYC, Intel Xeon)."]}